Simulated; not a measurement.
{"formula": "Re2O7", "space_group": "P2_12_12_1", "property": "relaxed structure and ground state", "method": {"name": "rVV10", "program": "VASP 6.6.1", "in_general": "The crystal is relaxed with density functional theory in VASP, a plane-wave PAW code, using rVV10, a nonlocal van der Waals functional, with spin. DFT starts from a learned potential's guess (PET-MAD or PET-OMat) where that lies near the starting structure, and from the starting structure too where the guess goes far. A few collinear magnetic orders are tried wherever a moment survives, and the relaxation keeps the starting symmetry unless such an order lowers it. All this is at 0 K, for perfectly ordered crystals, without zero-point energy, spin–orbit coupling or a Hubbard U. VASP gives the energies, forces and stresses, and our own optimiser moves the atoms and the cell, with the stress corrected for the finite cutoff."}, "structure": {"cell": {"a": 5.489, "b": 12.532, "c": 15.173}, "sites": [["Re", "4a", 0.0739, 0.2335, 0.1342], ["Re", "4a", 0.076, 0.4802, 0.8734], ["Re", "4a", 0.1701, 0.0274, 0.8572], ["Re", "4a", 0.1826, 0.776, 0.1343], ["O", "4a", 0.0148, 0.2553, 0.2732], ["O", "4a", 0.0213, 0.5065, 0.7372], ["O", "4a", 0.0248, 0.214, 0.0236], ["O", "4a", 0.0182, 0.448, 0.9817], ["O", "4a", 0.0517, 0.7295, 0.0386], ["O", "4a", 0.0327, 0.9862, 0.9534], ["O", "4a", 0.0556, 0.2954, 0.6541], ["O", "4a", 0.0695, 0.0463, 0.3415], ["O", "4a", 0.2263, 0.0858, 0.6258], ["O", "4a", 0.2338, 0.8352, 0.3613], ["O", "4a", 0.2338, 0.4107, 0.3819], ["O", "4a", 0.2166, 0.6228, 0.3414], ["O", "4a", 0.2184, 0.8717, 0.6599], ["O", "4a", 0.2615, 0.344, 0.1351]], "relaxed_in": "rVV10", "starting_structure": "a measured one from the Crystallography Open Database", "before_relaxation": {"space_group": "P2_12_12_1", "cell": {"a": 5.448, "b": 12.508, "c": 15.196}, "sites": [["Re", "4a", 0.0629, 0.2326, 0.1363], ["Re", "4a", 0.0656, 0.4749, 0.8697], ["Re", "4a", 0.1745, 0.0262, 0.8573], ["Re", "4a", 0.192, 0.7803, 0.1365], ["O", "4a", 0.011, 0.2522, 0.2725], ["O", "4a", 0.013, 0.5006, 0.7349], ["O", "4a", 0.017, 0.2157, 0.0273], ["O", "4a", 0.019, 0.4482, 0.9747], ["O", "4a", 0.033, 0.7372, 0.0437], ["O", "4a", 0.037, 0.9853, 0.9504], ["O", "4a", 0.042, 0.2904, 0.65], ["O", "4a", 0.079, 0.052, 0.3421], ["O", "4a", 0.217, 0.0837, 0.6313], ["O", "4a", 0.231, 0.8386, 0.3622], ["O", "4a", 0.234, 0.4191, 0.3822], ["O", "4a", 0.238, 0.6261, 0.3375], ["O", "4a", 0.245, 0.8753, 0.6628], ["O", "4a", 0.25, 0.3394, 0.1359]]}}, "values": {"volume_Å3_per_atom": 14.49, "density_g_per_cm3": 6.17, "formation_energy_eV_per_atom": -1.694, "band_gap_eV": 2.69, "least_direct_gap_eV": 2.71, "magnetic_order": "none"}, "measured": ["Measured at an unlisted temperature: a = 5.448 Å, b = 12.508 Å and c = 15.196 Å (Krebs et al., Inorganic Chemistry 8, 436, 1969; COD 4343785). The relaxed volume is 0.8% larger. In the measured cell, the relaxed fractional coordinates put every atom within 0.16 Å of its measured place."], "notes_on_the_results": {"notes": ["Relaxed Re₂O₇: space group P2_12_12_1, 72 atoms in the primitive cell, 14.49 Å³ per atom, 6.17 g/cm³", "Neighbours: Re1 and Re2 have 6 O (3 at 1.72 to 1.79 and 3 at 2.11 to 2.17 Å) [ReO₆ octahedron, uneven bonds, angles 76 to 103°]. Re3 and Re4 have 4 O at 1.72 to 1.81 Å [ReO₄ tetrahedron, angles 106 to 113°]. O1, O2, O9, O10, O12 and O13 have 2 Re (1 at 1.79 to 1.81 and 1 at 2.11 to 2.17 Å) (144 to 153° apart). O3, O4, O5, O6, O7, O8, O11 and O14 have 1 Re at 1.72 to 1.73 Å. The shortest Re–Re distance is 3.73 Å.", "The strongest bonds, judged by their lengths, form layers, and the shortest contact between those is O–O at 2.86 Å.", "Formation energy: −1.694 eV per atom, from hcp Re (space group P6_3/mmc) and O₂ molecules.", "Magnetism: no moments survive from a start with parallel spins.", "Band gap (rVV10): 2.69 eV, indirect, from Γ to the zone-boundary point k = (0, 0.5, 0). At their nearest, the two edges' k-points lie 0.25 Å⁻¹ apart. The least direct gap is 2.71 eV, at Γ. Here k is in the reciprocal axes of the conventional cell."]}, "run_times": {"this_calculation": ["The learned potential PET-MAD, first guess at the structure, which DFT may not use (72 atoms): 17 s on 4 vCPUs (Intel Xeon).", "VASP, rVV10 single point (72 atoms, 6 k-points, spin-polarised, light settings): 53 min on 32 vCPUs (AMD EPYC).", "The learned potential PET-OMat, finite-difference Hessian to precondition DFT's relaxation, 2 runs (72 atoms): 22 to 24 s each on 4 vCPUs (Intel Xeon).", "VASP, rVV10 relaxation, 2 runs (72 atoms): 49 min (20 k-points, 3 steps) and 2.1 h (6 k-points, 10 steps) on 32 vCPUs.", "VASP, rVV10 single point with band energies (72 atoms, 12 k-points, bands at 54 k-points): 2.2 h on 32 vCPUs (AMD EPYC).", "Together these used 192 vCPU-hours."]}}